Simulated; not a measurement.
{"series": "Core levels after adsorption of MoCl5 on bare silicides and aluminides", "what_changes": "the compound", "about": "These values are gathered from the members' own records, and the series may have further members that aren't given here. A pair of members is compared in the methods that have both. The methods disagree on it if two put it in opposite orders, each by more than any stated margin, and it's otherwise too close to tell if one is within that margin. Signs are counted likewise. A percentage is null where the mean size is within the margin. Agreement between methods doesn't show that they're right.", "quantities": [{"quantity": "Mo 3d5/2 binding energy from the Fermi level, in eV", "methods_and_checks": ["Plane-wave PAW DFT in VASP 6.6.1, as the difference of total energies with and without a core hole, corrected on a surface for the hole's periodic images. Each functional takes the same structure, which r²SCAN+rVV10 in our DFT code relaxed, mostly from a learned potential's proposal. Each element's binding energies are tied to one measured line, so the functionals' agreement on their size shows little, and it's their changes between members that test them. The runs have a frozen core, and on our test molecules r²SCAN's 2p shifts of Al, Si, P and S were on average 6 to 7% larger than all-electron PySCF's, by up to 0.6 eV, and some metals' were off by as large a share or more. A small shift whose initial- and final-state parts nearly cancel can be off by a larger one. A member with unlike atoms of an element gives the sort that its note names. Unless the quantity names an element, that atom can be of another element from one member to the next, as the one that binds comes first. Outside metals each face has its own zero, its vacuum level, so a change of binding energy between faces includes that of their potentials, and spectra wouldn't show it as it stands. Members can differ in their site and coverage, and their own records have the known errors."], "members": [{"member": "bare C54-TiSi₂(001)", "note": "3d5/2 of Mo in MoCl5, bonded to 5 Cl, and to 2 Si and 2 Ti of the surface; its own record has a doubt; its sort is unchecked against measurements", "r²SCAN": 228.2, "RPBE": 228.1, "PBEsol": 228.08}, {"member": "bare CoSi₂(111), ending in a Si–Co–Si trilayer", "note": "3d5/2 of Mo in MoCl5, bonded to 5 Cl, and to Si and Co of the surface; its own record has a doubt; its sort is unchecked against measurements", "r²SCAN": 228.4, "RPBE": 228.22, "PBEsol": 228.17}, {"member": "bare NiSi(010), in the setting Pnma, whose b is the shortest axis", "note": "3d5/2 of Mo in MoCl5, bonded to 5 Cl, and to 2 Si of the surface; its own record has a doubt; its sort is unchecked against measurements", "r²SCAN": 228.59, "RPBE": 228.38, "PBEsol": 228.32}, {"member": "bare NiAl(110)", "note": "3d5/2 of Mo in MoCl5, bonded to 5 Cl, and to Ni of the surface; its own record has a doubt; its sort is unchecked against measurements", "r²SCAN": 228.61, "RPBE": 228.47, "PBEsol": 228.42}, {"member": "bare RuAl(110)", "note": "3d5/2 of Mo in MoCl5, bonded to 5 Cl, and to Al of the surface; its own record has a doubt; its sort is unchecked against measurements", "r²SCAN": 228.53, "RPBE": 228.59, "PBEsol": 228.57}], "agreement": {"margin": 0.1, "all methods": {"on_each_member's_sign": {"agree": 5, "disagree": 0}, "on_each_pair's_order": {"agree": 6, "disagree": 0, "too_close_to_tell": 4}}, "RPBE against r²SCAN": {"on_each_member's_sign": {"agree": 5, "disagree": 0}, "on_each_pair's_order": {"agree": 7, "disagree": 0, "too_close_to_tell": 3}, "mean_difference": -0.114, "mean_absolute_difference_as_percent_of_the_mean_size": 0.1, "mean_absolute_difference_in_changes_between_members_as_percent_of_their_mean_size": 61.4}, "PBEsol against r²SCAN": {"on_each_member's_sign": {"agree": 5, "disagree": 0}, "on_each_pair's_order": {"agree": 6, "disagree": 0, "too_close_to_tell": 4}, "mean_difference": -0.154, "mean_absolute_difference_as_percent_of_the_mean_size": 0.1, "mean_absolute_difference_in_changes_between_members_as_percent_of_their_mean_size": 72.3}}}, {"quantity": "Cl 2p3/2 binding energy from the Fermi level, in eV", "methods_and_checks": ["Plane-wave PAW DFT in VASP 6.6.1, as the difference of total energies with and without a core hole, corrected on a surface for the hole's periodic images. Each functional takes the same structure, which r²SCAN+rVV10 in our DFT code relaxed, mostly from a learned potential's proposal. Each element's binding energies are tied to one measured line, so the functionals' agreement on their size shows little, and it's their changes between members that test them. The runs have a frozen core, and on our test molecules r²SCAN's 2p shifts of Al, Si, P and S were on average 6 to 7% larger than all-electron PySCF's, by up to 0.6 eV, and some metals' were off by as large a share or more. A small shift whose initial- and final-state parts nearly cancel can be off by a larger one. A member with unlike atoms of an element gives the sort that its note names. Unless the quantity names an element, that atom can be of another element from one member to the next, as the one that binds comes first. Outside metals each face has its own zero, its vacuum level, so a change of binding energy between faces includes that of their potentials, and spectra wouldn't show it as it stands. Members can differ in their site and coverage, and their own records have the known errors."], "members": [{"member": "bare C54-TiSi₂(001)", "note": "2p3/2 of Cl in MoCl5, bonded to Mo, and to Ti of the surface; its sort is unchecked against measurements", "r²SCAN": 198.55, "RPBE": 198.56, "PBEsol": 198.64}, {"member": "bare CoSi₂(111), ending in a Si–Co–Si trilayer", "note": "2p3/2 of Cl in MoCl5, bonded to Mo, and to Si and Co of the surface; its sort is unchecked against measurements", "r²SCAN": 198.83, "RPBE": 198.81, "PBEsol": 198.87}, {"member": "bare NiSi(010), in the setting Pnma, whose b is the shortest axis", "note": "2p3/2 of Cl in MoCl5, bonded to Mo, and to 2 Ni of the surface; its own record has a doubt; its sort is unchecked against measurements", "r²SCAN": 198.16, "RPBE": 198.24, "PBEsol": 198.31}, {"member": "bare NiAl(110)", "note": "2p3/2 of Cl in MoCl5, bonded to Mo, and to Al of the surface; its sort is unchecked against measurements", "r²SCAN": 198.49, "RPBE": 198.58, "PBEsol": 198.64}, {"member": "bare RuAl(110)", "note": "2p3/2 of Cl in MoCl5, bonded to Mo, and to Ru of the surface; its sort is unchecked against measurements", "r²SCAN": 198.24, "RPBE": 198.37, "PBEsol": 198.44}], "agreement": {"margin": 0.1, "all methods": {"on_each_member's_sign": {"agree": 5, "disagree": 0}, "on_each_pair's_order": {"agree": 8, "disagree": 0, "too_close_to_tell": 2}}, "RPBE against r²SCAN": {"on_each_member's_sign": {"agree": 5, "disagree": 0}, "on_each_pair's_order": {"agree": 8, "disagree": 0, "too_close_to_tell": 2}, "mean_difference": 0.058, "mean_absolute_difference_as_percent_of_the_mean_size": 0.0, "mean_absolute_difference_in_changes_between_members_as_percent_of_their_mean_size": 23.0}, "PBEsol against r²SCAN": {"on_each_member's_sign": {"agree": 5, "disagree": 0}, "on_each_pair's_order": {"agree": 8, "disagree": 0, "too_close_to_tell": 2}, "mean_difference": 0.126, "mean_absolute_difference_as_percent_of_the_mean_size": 0.1, "mean_absolute_difference_in_changes_between_members_as_percent_of_their_mean_size": 23.0}}}, {"quantity": "shift from the substrate's own line, of a surface atom that the species has changed, in eV", "methods_and_checks": ["Plane-wave PAW DFT in VASP 6.6.1, as the difference of total energies with and without a core hole, corrected on a surface for the hole's periodic images. Each functional takes the same structure, which r²SCAN+rVV10 in our DFT code relaxed, mostly from a learned potential's proposal. Each element's binding energies are tied to one measured line, so the functionals' agreement on their size shows little, and it's their changes between members that test them. The runs have a frozen core, and on our test molecules r²SCAN's 2p shifts of Al, Si, P and S were on average 6 to 7% larger than all-electron PySCF's, by up to 0.6 eV, and some metals' were off by as large a share or more. A small shift whose initial- and final-state parts nearly cancel can be off by a larger one. A member with unlike atoms of an element gives the sort that its note names. Unless the quantity names an element, that atom can be of another element from one member to the next, as the one that binds comes first. Outside metals each face has its own zero, its vacuum level, so a change of binding energy between faces includes that of their potentials, and spectra wouldn't show it as it stands. Members can differ in their site and coverage, and their own records have the known errors."], "members": [{"note": "2p3/2 of surface Ti bonded to 8 Si, and to Cl and Mo of the species; its own record has a doubt; its sort is unchecked against measurements", "RPBE": 0.63, "PBEsol": 0.63}, {"note": "2p3/2 of surface Si bonded to 3 Co and 2 Si, and to Cl of the species; its sort is unchecked against measurements", "r²SCAN": -0.24, "RPBE": -0.25, "PBEsol": -0.21}, {"note": "2p3/2 of surface Si bonded to 4 Ni and Si, and to Cl and Mo of the species; its own record has a doubt; its sort is unchecked against measurements", "r²SCAN": 0.47, "RPBE": 0.41, "PBEsol": 0.41}, {"note": "2p3/2 of surface Ni bonded to 6 Al and 4 Ni, and to Mo of the species; its sort is unchecked against measurements", "r²SCAN": 0.03, "RPBE": 0.02, "PBEsol": 0.03}, {"note": "3d5/2 of surface Ru bonded to 6 Al and 4 Ru, and to Cl of the species; its sort is unchecked against measurements", "r²SCAN": 0.3, "RPBE": 0.3, "PBEsol": 0.31}]}]}